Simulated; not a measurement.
{"formula": "CsRbRe2O8", "space_group": "R-3m", "property": "electric field gradients and quadrupole couplings", "method": {"name": "r²SCAN", "program": "dft", "known_error": "These runs use's own PAW data, which differ from the ground state's."}, "notes": ["The gradients are for atoms at rest. Vzz is the tensor's principal value of largest size. A coupling is the size of eQVzz/h, for the isotope's tabulated quadrupole moment Q (Stone, IAEA, INDC(NDS)-0833, 2021). A site's number counts its element's sites in the structure's order.", "Spin–orbit coupling is left out, which can move the gradients at and beside Re. In our tests it moved some heavy elements' by next to nothing, and Bi's in Bi₂Se₃ by over half.", "The remaining notes are on the crystal's structure and ground state.", "The gap in r²SCAN is typically 20 to 30% too narrow, by our tests."], "structure": {"cell": {"a": 6.234, "c": 21.592}, "sites": [["Cs", "3a", 0, 0, 0], ["Rb", "3b", 0, 0, 0.5], ["Re", "6c", 0, 0, 0.2351], ["O", "6c", 0, 0, 0.1547], ["O", "18h", 0.1508, 0.8492, 0.2619]], "relaxed_in": "r²SCAN", "starting_structure": "a calculated one from the Alexandria database"}, "values": {"sites": {"Cs": {"Vzz_1e21_V_per_m2": -0.34, "asymmetry": 0.0, "isotope": "133Cs", "quadrupole_coupling_size_MHz": 0.028, "highest_NQR_line_MHz": 0.006}, "Rb": {"Vzz_1e21_V_per_m2": -7.72, "asymmetry": 0.0, "isotope": "87Rb", "quadrupole_coupling_size_MHz": 24.9, "highest_NQR_line_MHz": 12.5}, "Re": {"Vzz_1e21_V_per_m2": -0.087, "asymmetry": 0.0, "Vzz_axis": "along c (towards a neighbouring O)", "isotope": "187Re", "quadrupole_coupling_size_MHz": 4.06, "highest_NQR_line_MHz": 1.22}, "O1": {"Vzz_1e21_V_per_m2": 2.22, "asymmetry": 0.0, "isotope": "17O", "quadrupole_coupling_size_MHz": 1.37, "highest_NQR_line_MHz": 0.412}, "O2": {"Vzz_1e21_V_per_m2": 2.18, "asymmetry": 0.04, "isotope": "17O", "quadrupole_coupling_size_MHz": 1.35, "highest_NQR_line_MHz": 0.406}}}, "ground_state": {"method": "r²SCAN", "program": "dft", "energy_above_hull_meV_per_atom": 26, "magnetic_order": "none"}, "notes_on_the_results": {"notes": ["By Löwdin's projections in the DFT code, Re's d orbitals hold 4.62 electrons, and dxy + dx²−y² − (dxz + dyz)/2 − dz² is +0.01, with z along the axis of Vzz. These counts move charge from anions to cations, so they compare only between sites with like neighbours, and to about 0.03 electron. A positive imbalance makes Vzz more positive, but uneven p orbitals, which aren't counted, often outweigh it.", "The remaining notes are on the crystal's structure and ground state.", "The crystal's relaxation began in space group C2/m with 12 atoms in the primitive cell, and ended within 0.03 Å of the higher symmetry of space group R-3m."]}, "run_times": {"this_property": ["r²SCAN single point with electric field gradients (12 atoms, 180 k-points): 12 s on 4 vCPUs (Intel Xeon).", "r²SCAN single point (12 atoms, 180 k-points): 28 s on 4 vCPUs (Intel Xeon).", "Together these used 2.7 vCPU-minutes."]}}